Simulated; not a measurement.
{"formula": "CaNiAu", "space_group": "Imma", "property": "optical response and colour of a metal", "method": {"name": "r²SCAN", "program": "dft", "known_error": "In our tests on 21 metals, its reflectance near 633 nm missed the measured one by 4 percentage points in the median, but by 19 to 28 in copper, TiN and AuAl₂, and in an earlier test by 38 in VN."}, "notes": ["The spectrum is that of independent particles, without local fields or spin–orbit coupling. The free electrons' damping isn't calculated, but taken as 0.1 eV. The transitions between bands are smeared by 0.1 eV, and their lifetimes, which would smooth peaks and dips, are left out.", "A reflectance is a flat surface's at normal incidence, and the colour is that of its mirror reflection in daylight. They and ε are means over polarisations. The film is free-standing and has that mean ε, and the sunlight is AM1.5G. The sphere is far smaller than the wavelength, and a value for a range is a mean over photon energy.", "r²SCAN puts the filled d bands of Au too high, so any transitions from them begin too low, in a true metal by some tenths of an eV.", "The lowest plasmon is taken as the first energy at which ε₁ rises through zero with an ε₂ under 2, or under 5 if that zero is sharp. The strongest peak of energy loss can lie far higher. Over 8 eV ε₁ often grazes zero, so the plasmon can be many eV wide, and another zero could have counted. Its energy hasn't been tested against measurement."], "values": {"unscreened_plasma_energy_of_free_electrons_eV": 3.47, "least_unscreened_plasma_energy_over_polarisations_eV": 3.2, "polarisation_of_plasmon_and_onset": "along a", "lowest_plasmon_eV": 9.39, "interband_onset_eV": null, "reflectance_percent": {"450 nm": 57, "550 nm": 59, "633 nm": 61, "650 nm": 62}, "permittivity_at_633_nm": {"ε1": -7.5, "ε2": 16}, "interband_ε2": {"0.5 eV": 73, "0.75 eV": 65, "1 eV": 48, "1.25 eV": 34, "1.5 eV": 24, "2 eV": 15, "3 eV": 8.1, "5 eV": 3.3}, "plasmonic_quality_−ε1/ε2_at_633_nm": 0.47, "colour_CIELAB": {"L*": 81, "a*": 1, "b*": 1, "C*": 2}, "sunlight_absorbed_by_an_opaque_piece_percent": 35, "daylight_through_a_10_nm_film_percent": 28, "width_of_hyperbolic_range_eV": 0.0, "absorption_of_a_small_sphere_in_water_um2_per_um3": {"400 to 700 nm": 22, "700 to 1350 nm": 4.7}, "mean_interband_ε2_from_800_to_2500_nm": 48}, "structure": {"cell": {"a": 5.628, "b": 5.225, "c": 7.32}, "sites": [["Ca", "4e", 0, 0.25, 0.6346], ["Ni", "4a", 0, 0, 0], ["Au", "4c", 0.25, 0.25, 0.25]], "relaxed_in": "r²SCAN", "starting_structure": "a guess, made by putting other elements into a known structure and scaling its cell"}, "ground_state": {"method": "r²SCAN", "program": "dft", "energy_above_hull_meV_per_atom": 132, "magnetic_order": "none"}, "notes_on_the_results": {"notes": ["The free electrons' plasma energy is 3.47 eV (3.8 along a, 3.2 along b and 3.4 along c). The plasmon is given for light polarised along a, where the crystal conducts best. That polarisation's ε₁ first rises through zero at 6.12 eV, but with an ε₂ of 3.7 that is too damped to count as a plasmon. With such a loss a zero counts only if its width is under a fifth of its energy, and this one's width is 3.92 eV. The lowest zero that is sharp, or has little loss, is the plasmon at 9.39 eV.", "Up to 8 eV, the mean ε₂ of the transitions between bands has a local peak of 4.6 at 7.3 eV. For light polarised along a, the ε₂ of the transitions between bands is already over 1 at 0.3 eV, the lowest energy that is looked at, so no onset is given. A clear window, in which it stays under 1 just above the plasmon, is looked for only where the plasmon lies under 5 eV.", "Between 0.5 and 5 eV, a small sphere of it in water absorbs with its most prominent peak at 4.40 eV, where its cross-section for each volume is 97 μm² per μm³ and ε is −2.5 + 3.9i for the polarisation that absorbs most. The sphere's plasmon needs ε₁ near −3.5 and a small ε₂.", "From 4.52 eV to 6.11 eV, ε₁ is negative for one polarisation and positive for another, and that is the widest of several such stretches. But to count as hyperbolic it has to be larger in size than ε₂ in both, and no such range is 0.05 eV wide. Within that stretch it comes nearest at 4.70 eV, where ε is −1.2 + 4.0i along a, 0.86 + 2.2i along b and −1.1 + 3.1i along c."]}, "run_times": {"this_property": ["r²SCAN single point with independent-particle optics (6 atoms, 576 k-points, 288-point k-mesh for the optics, 101 bands, k·p interpolation between the k-points): 54 s on 4 vCPUs (AMD EPYC)."]}}